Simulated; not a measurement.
{"material": "VB₂ on GaN(000-1)", "family": "contacts to nitride semiconductors", "design": {"semiconductor": "GaN", "face": "(000-1)", "contact": "VB2"}, "name": "VB₂ on GaN(000-1)", "semiconductor": "GaN", "semiconductor_face": "(000-1)", "contact": "VB2", "contact_structure": "relaxed from COD 2107290", "contact_space_group": "P6/mmm", "spin": "none, so any magnetic order is left out", "terminating_element": null, "segregated_element": null, "method": "Periodic cells of alternating semiconductor and contact, each with two interfaces and its own orientation of the contact, which takes the strain. The learned potential PET-MAD chose each cell's endings and arrangement. Our DFT code then relaxed all but the semiconductor's middle in r²SCAN (PAW, 480 eV). A barrier joins r²SCAN's Fermi level to the bulk's HSE06 band edges through the electrostatic potential in that middle, with spin–orbit coupling in the valence edge. It is the named face's, and the interface energy is the mean of that face's and the opposite one's. The interface energy is against the bulk semiconductor and the strained contact, whose strain energy is the learned potential's, at the chemical potentials given, which are in the middle of any range that is left free, and against the pure element for any added atoms. That with no reservoir has each cell at the potentials that favour it least, of those that the two crystals allow. A relaxation has settled once its forces are under 0.12 eV/Å and the next step promises under 0.03 eV, or once they are under 0.35 eV/Å and two steps have gained under 0.03 eV.", "check_against_measurements": {"summary": "This method failed its comparison with measurements on such contacts. Against published electron barriers of 13 contacts on GaN and AlN, it was 1.16 eV off (root mean square), though studies of n-type and p-type layers differ by more than that among themselves. Within one study, the difference between two contacts was 1.00 eV off, which is worse than the 0.42 eV of predicting none. AlGaN₂, BN, most compounds and interface energies are unchecked. That comparison came before the search was made to favour stoichiometric faces, and a rerun of most of its cases was still worse than predicting none. The calculated gaps of GaN and AlN are 3.15 and 5.61 eV, against a measured 3.43 (Liu et al., MRS Proceedings) and 6.02 (Physical Review B 82, 075208, 2010). So these values are this method's, and aren't known to be a real contact's.", "properties": {}}, "notes": ["with one cell, the barrier is that of the arrangement found, and another search could give a different one", "on this polar face the barrier is rough, as the potential's slope in the semiconductor's middle is followed in a straight line to the face", "every interface is clean and at 0 K; the search lets the outer 3 to 4 Å of each crystal mix, which for a reactive metal can take up most or all of the contact, as that may be only 11 Å thick", "the search is short and can miss the lowest arrangement, and the barriers have no image lowering or band bending", "the k-mesh is shifted to leave out the zone's centre, so states at a band's very edge aren't sampled; a negative barrier means that the Fermi level lies in the band, and its size is rough", "VASP supplied the band edges' small steps from the k-mesh to the true extrema, and the spin–orbit shift", "in choosing the cells, any more or less N than a stoichiometric face has was priced at whichever end of the semiconductor's range of chemical potentials favours it least", "the search could add or remove outer atoms, so the element that meets the contact needn't be the one that usually ends this face"], "electron_barrier_eV": 0.77, "hole_barrier_eV": 2.39, "hse06_band_gap_eV": 3.15, "interface_energy_J_per_m2": 2.26, "interface_energy_with_no_reservoir_J_per_m2": 2.32, "values_are": "means over the cells", "cells_without_a_result": 0, "barrier_standard_error_eV": 0.27, "barrier_standard_error_is": "from the 0.27 eV by which such a contact's cells usually scatter", "chemical_potentials_against_the_elements_eV": {"Ga": -0.65, "N": -0.65, "V": -1.16, "B": -0.58}, "cells": [{"contact_face": "(10-11)", "contact_strains_percent": [0.2, -1.2], "area_angstrom2": 70.4, "formula": "B83Ga72N72V42", "electron_barrier_eV": 0.77, "hole_barrier_eV": 2.39, "interface_energy_J_per_m2": 2.26, "rough_electron_barrier_at_the_opposite_face_eV": 1.32, "k_mesh": [4, 4, 1], "largest_force_eV_per_angstrom": 0.037, "relaxation_settled": true, "thickest_mixed_layer_angstrom": 0.0, "contact_atoms": 125, "contact_atoms_over_3.6_angstrom_from_the_semiconductors": 90, "structure_from_the_learned_potential": {"lattice_angstrom": [[6.377, 5.523, 0.0], [-6.377, 5.523, 0.0], [-0.259, -2.341, 37.681]], "species": ["B", "B", "B", "B", "B", "B", "V", "V", "V", "V", "V", "V", "B", "B", "B", "B", "B", "B", "B", "B", "B", "B", "B", "V", "V", "V", "B", "V", "V", "V", "B", "B", "B", "B", "B", "B", "Ga", "Ga", "Ga", "Ga", "Ga", "Ga", "Ga", "Ga", "N", "N", "N", "N", "N", "N", "N", "N", "Ga", "Ga", "Ga", "Ga", "Ga", "Ga", "Ga", "Ga", "N", "N", "N", "N", "N", "N", "N", "N", "Ga", "Ga", "Ga", "Ga", "Ga", "Ga", "Ga", "Ga", "N", "N", "N", "N", "N", "N", "N", "N", "Ga", "Ga", "Ga", "Ga", "Ga", "Ga", "Ga", "Ga", "N", "N", "N", "N", "N", "N", "N", "N", "Ga", "Ga", "Ga", "Ga", "Ga", "Ga", "Ga", "Ga", "N", "N", "N", "N", "N", "N", "N", "N", "Ga", "Ga", "Ga", "Ga", "Ga", "Ga", "Ga", "Ga", "N", "N", "N", "N", "N", "N", "N", "N", "Ga", "Ga", "Ga", "Ga", "Ga", "Ga", "Ga", "Ga", "N", "N", "N", "N", "N", "N", "N", "N", "Ga", "Ga", "Ga", "Ga", "Ga", "Ga", "Ga", "Ga", "N", "N", "N", "N", "N", "N", "N", "N", "Ga", "Ga", "Ga", "Ga", "Ga", "Ga", "Ga", "Ga", "N", "N", "N", "N", "N", "N", "N", "N", "B", "B", "B", "B", "B", "V", "V", "V", "V", "V", "V", "B", "B", "B", "B", "B", "B", "B", "B", "B", "B", "B", "B", "V", "V", "V", "V", "V", "V", "B", "B", "B", "B", "B", "B", "B", "B", "B", "B", "B", "B", "V", "V", "V", "V", "V", "V", "B", "B", "B", "B", "B", "B", "B", "B", "B", "B", "B", "B", "V", "V", "V", "V", "V", "V", "B", "B", "B", "B", "B", "B", "B", "B", "B", "B", "B", "B", "V", "V", "V", "V", "V", "V", "B", "B", "B", "B", "B", "B"], "cartesian_positions_angstrom": [[4.697, 4.518, -15.493], [-2.742, 7.275, -15.488], [-0.618, 1.763, -15.487], [-3.808, 4.513, -15.48], [0.444, 4.523, -15.475], [1.506, 7.277, -15.472], [-1.683, 5.308, -15.167], [-5.936, 5.307, -15.17], [-0.622, 8.068, -15.17], [-2.742, 2.55, -15.162], [1.507, 2.549, -15.165], [2.573, 5.312, -15.162], [3.634, 3.335, -14.837], [4.697, 6.101, -14.833], [-3.81, 6.095, -14.827], [-0.624, 3.343, -14.81], [1.498, 8.858, -14.808], [0.433, 6.101, -14.796], [2.621, 3.712, -13.439], [-4.82, 6.474, -13.423], [3.685, 6.476, -13.426], [0.503, 9.229, -13.367], [-1.627, 3.712, -13.365], [4.743, 4.494, -13.33], [-2.692, 7.253, -13.324], [-0.578, 1.736, -13.319], [-0.553, 6.466, -13.32], [-3.758, 4.496, -13.309], [0.494, 4.5, -13.3], [1.563, 7.262, -13.296], [1.538, 2.545, -12.87], [-5.925, 5.314, -12.873], [-2.713, 2.526, -12.854], [2.619, 5.294, -12.862], [-1.685, 5.299, -12.85], [-0.625, 8.073, -12.859], [0.004, 11.035, -10.73], [-1.567, 8.295, -10.736], [1.576, 2.726, -10.721], [3.153, 5.469, -10.725], [-3.134, 5.542, -10.735], [-1.63, 2.709, -10.714], [1.622, 8.311, -10.706], [-0.026, 5.51, -10.696], [-0.031, 3.657, -10.069], [1.579, 6.449, -10.073], [4.756, 6.397, -10.064], [3.181, 3.639, -10.059], [-4.766, 6.414, -10.06], [-3.166, 3.702, -10.041], [0.022, 9.206, -10.05], [-1.571, 6.465, -10.036], [3.186, 3.667, -8.097], [-4.779, 6.434, -8.098], [4.776, 6.426, -8.095], [-0.007, 3.672, -8.09], [0.004, 9.206, -8.089], [1.592, 6.445, -8.09], [-1.59, 6.452, -8.078], [-3.182, 3.69, -8.076], [0.001, 5.516, -7.467], [-1.597, 2.748, -7.467], [3.18, 5.512, -7.472], [1.589, 2.753, -7.47], [1.599, 8.284, -7.464], [6.377, 5.522, -7.464], [-3.183, 5.527, -7.456], [-1.591, 8.289, -7.457], [-3.187, 5.525, -5.499], [-1.593, 8.286, -5.501], [-1.594, 2.756, -5.504], [0.001, 5.52, -5.504], [1.596, 8.284, -5.503], [0.001, 0.0, -5.505], [1.594, 2.759, -5.508], [3.187, 5.519, -5.508], [-4.783, 6.442, -4.872], [3.186, 3.679, -4.874], [-3.187, 3.681, -4.874], [-1.592, 6.443, -4.873], [0.002, 9.204, -4.873], [4.78, 6.438, -4.875], [-0.001, 3.679, -4.875], [1.594, 6.442, -4.875], [-4.783, 6.443, -2.917], [3.188, 3.682, -2.917], [-3.188, 3.682, -2.917], [-1.594, 6.443, -2.917], [0.0, 9.204, -2.917], [4.783, 6.443, -2.917], [0.0, 3.682, -2.917], [1.594, 6.443, -2.917], [-3.188, 5.522, -2.277], [-1.594, 8.284, -2.277], [-1.594, 2.761, -2.277], [0.0, 5.522, -2.277], [1.594, 8.284, -2.277], [0.0, 0.0, -2.277], [1.594, 2.761, -2.277], [3.188, 5.522, -2.277], [-3.188, 5.522, -0.32], [-1.594, 8.284, -0.32], [-1.594, 2.761, -0.32], [0.0, 5.522, -0.32], [1.594, 8.284, -0.32], [0.0, 0.0, -0.32], [1.594, 2.761, -0.32], [3.188, 5.522, -0.32], [-4.783, 6.443, 0.32], [3.188, 3.682, 0.32], [-3.188, 3.682, 0.32], [-1.594, 6.443, 0.32], [0.0, 9.204, 0.32], [4.783, 6.443, 0.32], [0.0, 3.682, 0.32], [1.594, 6.443, 0.32], [-4.783, 6.443, 2.277], [3.188, 3.682, 2.277], [-3.188, 3.682, 2.277], [-1.594, 6.443, 2.277], [0.0, 9.204, 2.277], [4.783, 6.443, 2.277], [0.0, 3.682, 2.277], [1.594, 6.443, 2.277], [-3.188, 5.522, 2.917], [-1.594, 8.284, 2.917], [-1.594, 2.761, 2.917], [0.0, 5.522, 2.917], [1.594, 8.284, 2.917], [0.0, 0.0, 2.917], [1.594, 2.761, 2.917], [3.188, 5.522, 2.917], [-3.191, 5.522, 4.865], [-1.592, 8.288, 4.862], [-1.592, 2.762, 4.86], [0.001, 5.526, 4.853], [1.59, 8.289, 4.86], [0.001, 0.004, 4.857], [1.598, 2.761, 4.86], [3.193, 5.527, 4.864], [-4.789, 6.443, 5.521], [3.19, 3.682, 5.513], [-3.19, 3.676, 5.513], [-1.593, 6.444, 5.508], [-0.002, 9.214, 5.526], [4.792, 6.446, 5.518], [0.004, 3.686, 5.503], [1.591, 6.447, 5.506], [0.013, 3.687, 7.433], [1.589, 6.451, 7.439], [-1.596, 6.437, 7.442], [-3.191, 3.671, 7.451], [3.191, 3.69, 7.452], [-0.01, 9.228, 7.468], [4.809, 6.451, 7.46], [-4.803, 6.438, 7.464], [3.193, 5.549, 8.064], [-3.196, 5.516, 8.068], [-1.57, 2.78, 8.098], [1.592, 2.764, 8.107], [-1.587, 8.274, 8.108], [0.001, 5.52, 8.111], [1.566, 8.287, 8.115], [-0.002, 11.043, 8.2], [-3.248, 5.48, 9.99], [3.256, 5.558, 9.993], [-1.657, 8.253, 10.034], [-1.544, 2.755, 10.032], [0.015, 5.481, 10.035], [1.555, 8.248, 10.041], [1.68, 2.742, 10.043], [-0.018, 0.067, 10.196], [-3.204, 3.627, 10.585], [3.219, 3.759, 10.616], [-1.624, 6.368, 10.672], [1.586, 6.425, 10.69], [4.759, 6.523, 10.749], [-4.73, 6.447, 10.76], [0.049, 3.7, 10.814], [-0.053, 9.174, 10.88], [-3.18, 3.479, 12.118], [2.061, 6.198, 12.157], [-2.023, 6.224, 12.174], [0.863, 3.41, 12.185], [-0.872, 9.011, 12.27], [3.216, 4.139, 12.696], [-4.22, 6.994, 12.743], [4.31, 6.892, 12.753], [1.116, 9.68, 12.863], [-0.998, 4.163, 12.876], [0.091, 6.952, 12.882], [-3.085, 5.014, 12.914], [-2.005, 7.772, 12.927], [2.254, 7.752, 12.948], [1.141, 4.957, 12.982], [5.372, 4.947, 13.081], [0.081, 2.201, 13.083], [-4.146, 5.382, 14.273], [-3.084, 8.13, 14.284], [4.316, 5.345, 14.32], [-0.99, 2.58, 14.339], [1.198, 8.114, 14.339], [0.106, 5.351, 14.345], [0.101, 0.62, 14.646], [-2.011, 6.15, 14.678], [-3.067, 3.386, 14.688], [2.242, 6.128, 14.693], [-0.96, 8.901, 14.702], [1.17, 3.383, 14.706], [-4.138, 6.941, 14.982], [3.284, 4.158, 15.006], [4.347, 6.922, 15.005], [1.185, 9.703, 15.005], [0.119, 6.934, 15.022], [-0.954, 4.171, 15.034], [1.189, 1.797, 16.299], [2.25, 4.557, 16.317], [-2.008, 4.567, 16.317], [3.313, 7.32, 16.311], [-0.94, 7.324, 16.317], [0.124, 10.088, 16.304], [0.126, 5.349, 16.656], [1.19, 8.113, 16.651], [-3.058, 8.111, 16.646], [-4.124, 5.355, 16.638], [4.38, 5.346, 16.652], [-0.935, 2.585, 16.655], [1.19, 3.374, 16.961], [2.253, 6.139, 16.957], [-2.001, 6.144, 16.956], [-3.063, 3.379, 16.954], [-0.934, 8.904, 16.961], [0.127, 0.619, 16.949], [0.145, 3.765, 18.274], [1.208, 6.527, 18.273], [-3.046, 6.53, 18.268], [-4.107, 3.768, 18.268], [-1.982, 9.29, 18.27], [-0.917, 1.005, 18.27], [-0.915, 7.317, 18.598], [0.149, 10.079, 18.596], [2.273, 4.555, 18.601], [1.21, 1.793, 18.597], [3.336, 7.316, 18.6], [-1.979, 4.555, 18.598], [0.152, 5.343, 18.93], [1.215, 8.106, 18.927], [-3.039, 8.107, 18.925], [-4.102, 5.346, 18.922], [4.402, 5.346, 18.927], [-0.912, 2.582, 18.928], [-0.9, 5.733, 20.231], [0.163, 8.496, 20.229], [2.287, 2.974, 20.232], [-5.152, 5.736, 20.229], [3.351, 5.734, 20.234], [-1.963, 2.972, 20.233], [-1.96, 9.286, 20.55], [-0.897, 1.002, 20.555], [1.227, 6.522, 20.558], [0.165, 3.761, 20.559], [-4.088, 3.762, 20.552], [-3.025, 6.523, 20.549], [-0.888, 7.31, 20.885], [0.174, 10.073, 20.886], [2.296, 4.55, 20.894], [1.234, 1.79, 20.891], [3.361, 7.311, 20.892], [-1.952, 4.548, 20.887]]}, "structure_relaxed_in_r2scan": {"lattice_angstrom": [[6.377, 5.523, 0.0], [-6.377, 5.523, 0.0], [-0.274, -2.364, 37.745]], "species": ["B", "B", "B", "B", "B", "B", "V", "V", "V", "V", "V", "V", "B", "B", "B", "B", "B", "B", "B", "B", "B", "B", "B", "V", "V", "V", "B", "V", "V", "V", "B", "B", "B", "B", "B", "B", "Ga", "Ga", "Ga", "Ga", "Ga", "Ga", "Ga", "Ga", "N", "N", "N", "N", "N", "N", "N", "N", "Ga", "Ga", "Ga", "Ga", "Ga", "Ga", "Ga", "Ga", "N", "N", "N", "N", "N", "N", "N", "N", "Ga", "Ga", "Ga", "Ga", "Ga", "Ga", "Ga", "Ga", "N", "N", "N", "N", "N", "N", "N", "N", "Ga", "Ga", "Ga", "Ga", "Ga", "Ga", "Ga", "Ga", "N", "N", "N", "N", "N", "N", "N", "N", "Ga", "Ga", "Ga", "Ga", "Ga", "Ga", "Ga", "Ga", "N", "N", "N", "N", "N", "N", "N", "N", "Ga", "Ga", "Ga", "Ga", "Ga", "Ga", "Ga", "Ga", "N", "N", "N", "N", "N", "N", "N", "N", "Ga", "Ga", "Ga", "Ga", "Ga", "Ga", "Ga", "Ga", "N", "N", "N", "N", "N", "N", "N", "N", "Ga", "Ga", "Ga", "Ga", "Ga", "Ga", "Ga", "Ga", "N", "N", "N", "N", "N", "N", "N", "N", "Ga", "Ga", "Ga", "Ga", "Ga", "Ga", "Ga", "Ga", "N", "N", "N", "N", "N", "N", "N", "N", "B", "B", "B", "B", "B", "V", "V", "V", "V", "V", "V", "B", "B", "B", "B", "B", "B", "B", "B", "B", "B", "B", "B", "V", "V", "V", "V", "V", "V", "B", "B", "B", "B", "B", "B", "B", "B", "B", "B", "B", "B", "V", "V", "V", "V", "V", "V", "B", "B", "B", "B", "B", "B", "B", "B", "B", "B", "B", "B", "V", "V", "V", "V", "V", "V", "B", "B", "B", "B", "B", "B", "B", "B", "B", "B", "B", "B", "V", "V", "V", "V", "V", "V", "B", "B", "B", "B", "B", "B"], "cartesian_positions_angstrom": [[4.704, 4.535, -15.48], [-2.737, 7.292, -15.479], [-0.612, 1.779, -15.474], [-3.802, 4.53, -15.47], [0.45, 4.541, -15.463], [1.511, 7.296, -15.462], [-1.688, 5.33, -15.168], [-5.932, 5.322, -15.167], [-0.624, 8.085, -15.168], [-2.742, 2.573, -15.163], [1.51, 2.565, -15.161], [2.574, 5.333, -15.157], [3.636, 3.352, -14.833], [4.7, 6.12, -14.83], [-3.809, 6.112, -14.823], [-0.621, 3.363, -14.814], [1.497, 8.878, -14.808], [0.434, 6.124, -14.802], [2.624, 3.736, -13.422], [-4.818, 6.497, -13.404], [3.688, 6.498, -13.406], [0.495, 9.258, -13.363], [-1.626, 3.739, -13.366], [4.747, 4.513, -13.337], [-2.687, 7.274, -13.329], [-0.571, 1.76, -13.324], [-0.565, 6.498, -13.338], [-3.75, 4.52, -13.311], [0.497, 4.534, -13.306], [1.568, 7.297, -13.3], [1.552, 2.561, -12.86], [-5.915, 5.333, -12.852], [-2.696, 2.545, -12.838], [2.631, 5.309, -12.846], [-1.677, 5.32, -12.842], [-0.625, 8.093, -12.84], [0.013, 11.044, -10.719], [-1.556, 8.298, -10.738], [1.578, 2.735, -10.708], [3.16, 5.47, -10.708], [-3.15, 5.546, -10.755], [-1.62, 2.705, -10.721], [1.611, 8.296, -10.755], [0.0, 5.496, -10.741], [-0.032, 3.648, -10.051], [1.586, 6.438, -10.049], [4.759, 6.396, -10.053], [3.189, 3.639, -10.052], [-4.764, 6.426, -10.043], [-3.172, 3.697, -10.057], [0.025, 9.212, -10.042], [-1.563, 6.459, -10.055], [3.188, 3.668, -8.1], [-4.777, 6.437, -8.099], [4.774, 6.429, -8.097], [-0.011, 3.674, -8.096], [0.009, 9.205, -8.099], [1.59, 6.445, -8.098], [-1.585, 6.447, -8.104], [-3.185, 3.688, -8.102], [-0.001, 5.517, -7.458], [-1.602, 2.75, -7.459], [3.181, 5.512, -7.46], [1.59, 2.757, -7.46], [1.6, 8.286, -7.456], [6.378, 5.523, -7.459], [-3.179, 5.526, -7.458], [-1.588, 8.284, -7.46], [-3.186, 5.523, -5.508], [-1.593, 8.283, -5.509], [-1.597, 2.757, -5.508], [-0.0, 5.52, -5.508], [1.596, 8.284, -5.507], [-0.0, -0.001, -5.508], [1.593, 2.759, -5.509], [3.186, 5.518, -5.509], [-4.782, 6.441, -4.867], [3.188, 3.678, -4.867], [-3.188, 3.682, -4.866], [-1.593, 6.443, -4.866], [0.001, 9.204, -4.867], [4.781, 6.44, -4.867], [-0.002, 3.679, -4.868], [1.594, 6.441, -4.868], [-4.783, 6.443, -2.917], [3.188, 3.682, -2.917], [-3.188, 3.682, -2.917], [-1.594, 6.443, -2.917], [0.0, 9.204, -2.917], [4.783, 6.443, -2.917], [0.0, 3.682, -2.917], [1.594, 6.443, -2.917], [-3.188, 5.522, -2.277], [-1.594, 8.284, -2.277], [-1.594, 2.761, -2.277], [0.0, 5.522, -2.277], [1.594, 8.284, -2.277], [0.0, 0.0, -2.277], [1.594, 2.761, -2.277], [3.188, 5.522, -2.277], [-3.188, 5.522, -0.32], [-1.594, 8.284, -0.32], [-1.594, 2.761, -0.32], [0.0, 5.522, -0.32], [1.594, 8.284, -0.32], [0.0, 0.0, -0.32], [1.594, 2.761, -0.32], [3.188, 5.522, -0.32], [-4.783, 6.443, 0.32], [3.188, 3.682, 0.32], [-3.188, 3.682, 0.32], [-1.594, 6.443, 0.32], [0.0, 9.204, 0.32], [4.783, 6.443, 0.32], [0.0, 3.682, 0.32], [1.594, 6.443, 0.32], [-4.783, 6.443, 2.277], [3.188, 3.682, 2.277], [-3.188, 3.682, 2.277], [-1.594, 6.443, 2.277], [0.0, 9.204, 2.277], [4.783, 6.443, 2.277], [0.0, 3.682, 2.277], [1.594, 6.443, 2.277], [-3.188, 5.522, 2.917], [-1.594, 8.284, 2.917], [-1.594, 2.761, 2.917], [0.0, 5.522, 2.917], [1.594, 8.284, 2.917], [0.0, 0.0, 2.917], [1.594, 2.761, 2.917], [3.188, 5.522, 2.917], [-3.19, 5.519, 4.873], [-1.59, 8.284, 4.869], [-1.59, 2.761, 4.867], [0.002, 5.524, 4.861], [1.592, 8.286, 4.868], [0.003, 0.001, 4.862], [1.599, 2.759, 4.867], [3.195, 5.526, 4.872], [-4.787, 6.441, 5.515], [3.193, 3.68, 5.505], [-3.188, 3.673, 5.511], [-1.591, 6.441, 5.506], [0.0, 9.212, 5.521], [4.796, 6.445, 5.511], [0.006, 3.686, 5.5], [1.592, 6.446, 5.503], [0.014, 3.687, 7.444], [1.592, 6.447, 7.45], [-1.591, 6.431, 7.453], [-3.187, 3.664, 7.463], [3.198, 3.691, 7.454], [-0.004, 9.222, 7.476], [4.814, 6.452, 7.465], [-4.798, 6.435, 7.47], [3.203, 5.547, 8.047], [-3.196, 5.511, 8.064], [-1.565, 2.777, 8.097], [1.601, 2.763, 8.087], [-1.586, 8.272, 8.096], [0.006, 5.518, 8.113], [1.573, 8.282, 8.112], [0.003, 11.042, 8.191], [-3.25, 5.472, 10.0], [3.268, 5.558, 9.996], [-1.659, 8.251, 10.037], [-1.532, 2.759, 10.057], [0.021, 5.495, 10.063], [1.553, 8.248, 10.059], [1.68, 2.756, 10.039], [-0.017, 0.061, 10.21], [-3.199, 3.622, 10.587], [3.22, 3.765, 10.6], [-1.642, 6.37, 10.652], [1.617, 6.416, 10.666], [4.766, 6.523, 10.751], [-4.726, 6.464, 10.752], [0.068, 3.698, 10.795], [-0.056, 9.178, 10.867], [-3.192, 3.5, 12.127], [2.014, 6.22, 12.163], [-1.966, 6.219, 12.181], [0.841, 3.426, 12.197], [-0.853, 8.994, 12.297], [3.192, 4.13, 12.745], [-4.235, 6.991, 12.764], [4.277, 6.894, 12.785], [1.105, 9.648, 12.928], [-1.014, 4.18, 12.918], [0.07, 6.952, 12.976], [-3.087, 5.022, 12.928], [-2.019, 7.767, 12.943], [2.235, 7.76, 12.983], [1.127, 4.965, 13.011], [5.355, 4.92, 13.114], [0.083, 2.218, 13.11], [-4.146, 5.376, 14.301], [-3.077, 8.12, 14.33], [4.308, 5.345, 14.353], [-1.003, 2.584, 14.362], [1.188, 8.106, 14.401], [0.096, 5.349, 14.392], [0.109, 0.621, 14.653], [-2.018, 6.146, 14.764], [-3.077, 3.384, 14.764], [2.24, 6.119, 14.762], [-0.964, 8.895, 14.78], [1.18, 3.377, 14.774], [-4.135, 6.933, 15.03], [3.285, 4.156, 15.054], [4.338, 6.925, 15.043], [1.185, 9.698, 15.066], [0.123, 6.925, 15.105], [-0.958, 4.166, 15.084], [1.181, 1.792, 16.345], [2.244, 4.551, 16.369], [-2.011, 4.561, 16.374], [3.309, 7.316, 16.366], [-0.946, 7.316, 16.384], [0.116, 10.084, 16.357], [0.129, 5.337, 16.721], [1.192, 8.107, 16.714], [-3.067, 8.105, 16.71], [-4.139, 5.353, 16.703], [4.376, 5.345, 16.714], [-0.935, 2.577, 16.713], [1.183, 3.369, 17.015], [2.246, 6.135, 17.016], [-2.008, 6.137, 17.019], [-3.07, 3.375, 17.013], [-0.942, 8.9, 17.023], [0.122, 0.615, 17.009], [0.136, 3.758, 18.331], [1.199, 6.522, 18.332], [-3.056, 6.524, 18.328], [-4.117, 3.763, 18.329], [-1.994, 9.285, 18.328], [-0.929, 1.001, 18.324], [-0.922, 7.31, 18.668], [0.147, 10.069, 18.66], [2.274, 4.548, 18.666], [1.208, 1.786, 18.66], [3.333, 7.312, 18.665], [-1.988, 4.549, 18.663], [0.145, 5.338, 18.992], [1.208, 8.1, 18.992], [-3.047, 8.101, 18.987], [-4.11, 5.34, 18.988], [4.395, 5.34, 18.989], [-0.919, 2.577, 18.989], [-0.903, 5.722, 20.306], [0.16, 8.487, 20.306], [2.283, 2.966, 20.304], [-5.157, 5.728, 20.304], [3.346, 5.725, 20.305], [-1.966, 2.961, 20.306], [-1.972, 9.273, 20.609], [-0.908, 0.992, 20.607], [1.216, 6.515, 20.611], [0.152, 3.752, 20.608], [-4.099, 3.754, 20.611], [-3.037, 6.514, 20.608], [-0.896, 7.302, 20.955], [0.165, 10.066, 20.954], [2.289, 4.544, 20.962], [1.226, 1.784, 20.959], [3.353, 7.303, 20.958], [-1.96, 4.54, 20.956]]}}], "notes_on_the_results": {"notes": ["the search could add or remove atoms at the chemical potentials given, as if from a reservoir, and the interface energy includes what that gained; had the two crystals been their only source, with pure elements left over, the same cells would give 2.32 J/m², or less if those elements reacted in turn"]}, "run_times": ["structure search with the learned potential PET-MAD, 7 runs (93 to 269 atoms): 548 to 1,212 s each on 16 vCPUs (AMD EPYC, Intel Xeon).", "r²SCAN relaxation in our DFT code (269 atoms): 542 s on 16 vCPUs (AMD EPYC).", "r²SCAN single point in our DFT code (269 atoms): 1,138 s on 60 vCPUs (AMD EPYC)."]}